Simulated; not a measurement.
{"formula": "PdPt9Zn2", "space_group": "P4/mmm", "property": "electric field gradients and quadrupole couplings", "method": {"name": "r²SCAN", "program": "dft", "known_error": "In our tests on 74 crystals, 83 quadrupole couplings of various elements lay typically 10% from the measured ones, and within 25% four times in five, though small ones can be far off."}, "notes": ["Spin–orbit coupling is left out, which can move the gradients at and beside Pt. In our tests it moved some heavy elements' by next to nothing, and Bi's in Bi₂Se₃ by over half."], "caution": "Some of these results are doubtful; see the notes after them.", "values": {"sites": null}, "structure": {"cell": {"a": 3.915, "c": 11.659}, "sites": [["Pd", "1a", 0, 0, 0], ["Pt", "1c", 0.5, 0.5, 0], ["Pt", "2e", 0, 0.5, 0.5], ["Pt", "2h", 0.5, 0.5, 0.3351], ["Pt", "4i", 0, 0.5, 0.1705], ["Zn", "2g", 0, 0, 0.3343]], "relaxed_in": "r²SCAN", "starting_structure": "a calculated one from the Alexandria database"}, "ground_state": {"method": "r²SCAN", "program": "dft", "energy_above_hull_meV_per_atom": 0, "magnetic_order": "none"}, "notes_on_the_results": {"notes": ["The gradients are for atoms at rest. Vzz is the tensor's principal value of largest size, in 10²¹ V/m², and η its asymmetry. A site's number counts its element's sites in the structure's order. None is given as a value, since a gradient at Pt didn't settle.", "The gradient at Pt1 didn't settle, since its Vzz of about +0.82 changes by 0.61 on a coarser mesh of k-points.", "At Pt2, Vzz = −11.4 at right angles to c and η = 0.14.", "At Pt3, Vzz = −9.76 along c and η = 0.", "At Pt4, Vzz = −3.88 at right angles to c and η = 0.75. A coarser mesh of k-points changes it by 9%.", "By Löwdin's projections, Pt2's d orbitals hold 9.06 electrons, and dxy + dx²−y² − (dxz + dyz)/2 − dz² is +0.12, with z along the axis of Vzz; Pt3's d orbitals hold 9.04 electrons, and dxy + dx²−y² − (dxz + dyz)/2 − dz² is +0.11, with z along the axis of Vzz; Pt4's d orbitals hold 9.02 electrons, and dxy + dx²−y² − (dxz + dyz)/2 − dz² is +0.09, with z along the axis of Vzz. These counts move charge from anions to cations, so they compare only between sites with like neighbours, and to about 0.03 electron. A positive imbalance makes Vzz more positive, but uneven p orbitals, which aren't counted, often outweigh it.", "Vzz at other sites: Pd −1.51, Zn −0.40. Vzz at Pd is unsure, since it changes much with the k-points.", "At another element's site that isn't called unsure, a coarser mesh of k-points may change the gradient by up to a quarter, or by 0.04 × 10²¹ V/m² where it is small."]}, "run_times": {"this_property": ["r²SCAN single point with electric field gradients (12 atoms, 1,024 k-points, 800 eV cutoff): 39 s on 16 vCPUs (AMD EPYC).", "r²SCAN single point with electric field gradients (12 atoms, 486 k-points, 800 eV cutoff): 1.7 min on 4 vCPUs (AMD EPYC).", "r²SCAN single point (12 atoms, 486 k-points): 38 s on 4 vCPUs (AMD EPYC).", "Together these used 20 vCPU-minutes."]}}